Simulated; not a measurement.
{"formula": "MnIn3O6", "space_group": "R-3", "property": "magnetic ordering temperature, exchange couplings and magnons", "method": {"name": "r²SCAN+U (U = 1.7 eV on Mn) fit to collinear orders' energies, with a classical Monte Carlo", "program": "The DFT code and UppASD 6.0.2", "known_error": "On oxides and fluorides with a U it was mostly too low, and came within a quarter of the measured ordering temperature for 7 of 9 in our first test but only 1 of 11 in a second, where it gave 0.1 to 2 times the measured one, and it was far too high for a ferromagnetic iodide."}, "notes": ["The couplings are from the energies of collinear orders, with the relaxed crystal held. 13 runs were made, in cells of up to 40 atoms. The k-meshes have 40 to 81 points.", "The Curie–Weiss temperature is much rougher than an ordering temperature, and can have the wrong sign where couplings compete.", "A coupling's neighbours are the number of such pairs that an atom of its first site has, on average.", "With a U the couplings and magnons may still be too strong. Classical spins order too low, which can hide that in the temperature.", "An element's sites are numbered as they come in the structure.", "The remaining notes are on the crystal's structure and ground state.", "In our tests on oxides of divalent Mn or Ni, the gap in r²SCAN with a U was mostly too narrow, by up to 1.8 eV.", "r²SCAN+U can choose the wrong magnetic order, or give one to a crystal that really has none."], "structure": {"cell": {"a": 9.092, "c": 10.446}, "sites": [["Mn", "3a", 0, 0, 0], ["Mn", "3b", 0, 0, 0.5], ["In", "18f", 0.0428, 0.268, 0.2053], ["O", "18f", 0.0232, 0.221, 0.4025], ["O", "18f", 0.0311, 0.1801, 0.886]], "relaxed_in": "r²SCAN+U (U = 1.7 eV on Mn)", "starting_structure": "a calculated one from the Alexandria database"}, "values": {"curie_temperature_K": 51, "mean_field_temperature_K": 72, "curie_weiss_temperature_K": 63, "model_keeps_the_order": true, "magnon_bandwidth_meV": 20, "spin_wave_stiffness_meV_Å2": 34, "exchange_stiffness_pJ_per_m": 0.44, "mean_spins_with_what_they_induce_μB": {"Mn1": 3.0, "Mn2": 5.0}, "chief_couplings": [{"pair": "Mn1–Mn2", "distance_Å": 5.53, "neighbours": 6, "J_meV": 3.19}, {"pair": "Mn2–Mn2", "distance_Å": 8.72, "neighbours": 6, "J_meV": -0.14}]}, "ground_state": {"method": "r²SCAN+U", "program": "dft", "energy_above_hull_meV_per_atom": 48, "magnetic_order": "ferromagnetic"}, "notes_on_the_results": {"notes": ["They are fitted to E = −Σ J e·e over pairs of unit vectors, so a positive J favours parallel spins. There are 6 couplings, out to 8.7 Å, which take in those of longer bonds. Of the couplings, 4 are too small to tell from none, and taken as none. The fit misses the energies by 0.13 meV per spin, where those energies span 19 meV per spin.", "All of one atom's couplings add up to: Mn1 +19.1, Mn2 +18.3 meV.", "In the model this order is stable against every small turn, so no spiral, canting or other order lies lower.", "The magnons are from linear spin-wave theory without anisotropy. Their stiffness is the geometric mean of three principal values that run from 9.6 to 64 meV Å².", "With the same couplings, quantum spins that all had one S would have mean-field and Curie–Weiss temperatures (S + 1)/S times as large as these classical ones. But the model's moments differ in size, and if the real spins do too, no such factor holds."]}, "run_times": {"this_property": ["r²SCAN+U single point, 13 runs (spin-polarised): from 10 s (20 atoms, 81 k-points) to 48 s (40 atoms, 40 k-points) on 16 vCPUs (AMD EPYC), summing to 6.1 min.", "UppASD, classical Heisenberg Monte Carlo temperature scan with the model's ground state and spin waves (2 spins and 9 couplings per cell, supercells of some thousands of spins): 16 s on 16 vCPUs (Intel Xeon).", "Together these used 1.7 vCPU-hours."]}}